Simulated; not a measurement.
{"formula": "Mg5TaPt6", "space_group": "Cmmm", "property": "plasma frequency and Fermi velocity", "method": {"name": "r²SCAN", "program": "The DFT code and BoltzTraP2 26.3.1", "known_error": "In our tests on 28 metals, its plasma frequencies missed the measured ones by 13% in the median and were mostly too high, most of all in the magnets Fe and FeSn, at 1.7 and 2.6 times the measured."}, "notes": ["BoltzTraP2 interpolated the bands from 3381 irreducible k-points. The sums over the Fermi surface are at 300 K, without spin–orbit coupling. The plasma frequency is Drude's, unscreened. All electrons are taken to have one mean free path λ, which isn't calculated. Correlations that make electrons heavier are left out."], "values": {"plasma_frequency_eV": 5.18, "rms_fermi_velocity_1e5_m_per_s": 7.06, "resistivity_times_mean_free_path_1e-16_ohm_m2": 13.7, "lowest_plasma_frequency_eV": 3.15, "highest_plasma_frequency_eV": 6.35, "resistivity_times_mean_free_path_along_best_axis_1e-16_ohm_m2": 9.31, "resistivity_times_mean_free_path_along_worst_axis_1e-16_ohm_m2": 34.0}, "structure": {"cell": {"a": 4.629, "b": 13.954, "c": 5.909}, "sites": [["Mg", "2a", 0, 0, 0], ["Mg", "4i", 0, 0.3325, 0], ["Mg", "4j", 0, 0.3275, 0.5], ["Ta", "2d", 0, 0, 0.5], ["Pt", "4l", 0, 0.5, 0.2554], ["Pt", "8n", 0, 0.1599, 0.2489]], "relaxed_in": "r²SCAN", "starting_structure": "a calculated one from the Alexandria database"}, "ground_state": {"method": "r²SCAN", "program": "dft", "energy_above_hull_meV_per_atom": 26, "magnetic_order": "none"}, "notes_on_the_results": {"notes": ["The plasma frequency is 6.35 eV along a, 5.49 along b and 3.15 along c, with a root mean square of 5.18. On their own k-mesh, these sums have 0.33 states per eV and atom at the Fermi level.", "The resistivity times λ is 9.31 × 10⁻¹⁶ Ω m² along a, 12.1 along b and 34.0 along c, with a harmonic mean of 13.7."]}, "run_times": {"this_property": ["r²SCAN single point with band energies, 13 runs (12 atoms, 240 k-points): from 9 s (bands at 80 k-points) to 30 s (bands at 845 k-points) on 16 vCPUs, summing to 4.3 min.", "BoltzTraP2, band interpolation and Boltzmann transport, 4 runs (12 atoms, 5 bands): from 6 s (80 irreducible k-points) to 10 s (1,283 irreducible k-points) on 4 vCPUs (AMD EPYC), summing to 28 s.", "BoltzTraP2, band interpolation and Boltzmann transport (12 atoms, 5 bands, 3,381 irreducible k-points): 34 s on 32 vCPUs (AMD EPYC).", "Together these used 89 vCPU-minutes."]}}